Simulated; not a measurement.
{"formula": "CaPdZnAl", "space_group": "R3m", "property": "orbital make-up of the electronic states", "method": {"name": "r²SCAN, with Löwdin's projections of the states", "program": "our DFT code", "known_error": "In our tests on 61 crystals, our DFT code and VASP agreed within 0.05 eV on a centre and 1 point on a share nine times in ten, but another choice of orbitals often changes a share by 10 to 60% of itself, and typically moves a centre by 0.1 eV, or by 0.3 for an early metal's d and 0.7 for a metal's p."}, "notes": ["Our DFT code projects the states on free atoms' orbitals, made orthogonal by Löwdin's method, and our own script averages over energy, so counts and shares are approximate.", "A shell's centre is the mean energy of the middle 80% of its filled states, over all its element's atoms, and its marks are the means around their 10% and 90% points. Its count includes its share of the bonds, so a formally empty shell has one too.", "In our tests against measurement (in arXiv:1505.05245 and arXiv:2007.11150), r²SCAN put the d states of Zn and Cd 1.6 to 3.2 eV too high.", "Energies are from the Fermi level, and states are counted down to −12 eV, or −17 for Zn 3d and Al 3p. A shell may have gaps between its marks, so its centre is a mean and needn't be a level. Weight in a distant band can pull a mark far out, and the centre too.", "Densities of states are of both spins, and are converged to about 5%, except beside narrow peaks and in dips. Those at the Fermi level are averaged over about 0.1 eV, so beside a steep edge they take in its tail.", "The rest of the states lies in shells that aren't named, such as most elements' outer s, or in no orbital, as between the atoms. Most metals' empty p shells aren't projected on, so their neighbours' counts and shares take in part of that weight.", "The empty d shell of Ca is projected on for the shares, and not for the counts.", "The d shell of Ca is wide enough to take in part of the neighbours' states, so its weight at the Fermi level can be too high."], "values": {"filled_shells": {"Pd 4d": {"electrons_per_atom": 9.5, "centre_eV": -3.57, "lower_mark_eV": -4.9, "upper_mark_eV": -2.5}, "Zn 3d": {"electrons_per_atom": 10.0, "centre_eV": -7.59, "lower_mark_eV": -7.8, "upper_mark_eV": -7.3}, "Al 3p": {"electrons_per_atom": 3.0, "centre_eV": -2.56, "lower_mark_eV": -6.1, "upper_mark_eV": -0.4}}, "states_at_the_fermi_level_per_eV_per_atom": 0.46, "mean_states_per_eV_per_atom_in_ranges_from_the_fermi_level": {"−1.5 to 0 eV": 0.42, "−0.3 to 0 eV": 0.44, "0 to 0.3 eV": 0.43, "0 to 1.5 eV": 0.43}, "shares_at_the_fermi_level_percent": {"Al 3p": 39, "Ca 3d": 20, "Pd 4d": 10, "Zn 3d": 1, "the rest": 31}, "states_at_the_fermi_level_per_eV_per_atom_of_its_element": {"Ca 3d": 0.36, "Pd 4d": 0.19, "Zn 3d": 0.01, "Al 3p": 0.71}}, "structure": {"cell": {"a": 4.36, "c": 15.293}, "sites": [["Ca", "3a", 0, 0, 0], ["Pd", "3a", 0, 0, 0.1913], ["Zn", "3a", 0, 0, 0.8044], ["Al", "3a", 0, 0, 0.5184]], "relaxed_in": "r²SCAN", "starting_structure": "a calculated one from the Alexandria database"}, "ground_state": {"method": "r²SCAN", "program": "our DFT code", "energy_above_hull_meV_per_atom": 57, "magnetic_order": "none"}, "notes_on_the_results": {"notes": ["Within 1.5 eV of the Fermi level the density of states, per eV and atom and averaged over about 0.1 eV, is highest (0.55) at the upper end of that range. Within 1.5 eV of the Fermi level it is lowest (0.33) at +0.35 eV."]}, "run_times": {"this_property": ["Our DFT code, r²SCAN single point with density of states, 2 runs (4 atoms, 10×10×10 k-mesh, 18×18×18 k-mesh for the density of states): 50 to 55 s each on 4 vCPUs (AMD EPYC).", "Of these, the runs added for the analysis of the shells (methods run: r²SCAN) used 3.3 vCPU-minutes.", "Of these, the runs added for the analysis of the Fermi level (methods run: r²SCAN) used 3.7 vCPU-minutes.", "A calculation may also rest on runs that weren't added for it."]}}